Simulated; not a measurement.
{"material": "TiIr₃ on CdTe(110)", "family": "metallic compounds on III–V and II–VI semiconductors", "design": {"semiconductor": "CdTe", "face": "(110)", "contact": "TiIr3"}, "name": "TiIr₃ on CdTe(110)", "semiconductor": "CdTe", "semiconductor_face": "(110)", "contact": "TiIr3", "contact_structure": "relaxed from COD 1523588", "contact_space_group": "Pm-3m", "spin": "none, so any magnetic order is left out", "terminating_element": null, "segregated_element": null, "method": "Periodic cells of alternating semiconductor and contact, each with two interfaces and its own orientation of the contact, which takes the strain. The learned potential PET-MAD chose each cell's endings and arrangement. Our DFT code then relaxed all but the semiconductor's middle in r²SCAN (PAW, 480 eV). A barrier joins r²SCAN's Fermi level to the bulk's HSE06 band edges through the electrostatic potential in that middle, with spin–orbit coupling in the valence edge. It and the interface energy are means of the cell's two interfaces. The interface energy is against the bulk semiconductor and the strained contact, whose strain energy is the learned potential's, at the chemical potentials given, which are in the middle of any range that is left free, and against the pure element for any added atoms. That with no reservoir has each cell at the potentials that favour it least, of those that the two crystals allow. A relaxation has settled once its forces are under 0.12 eV/Å and the next step promises under 0.03 eV, or once they are under 0.35 eV/Å and two steps have gained under 0.03 eV.", "check_against_measurements": {"summary": "This method failed its comparison with measurements on such contacts. Against 47 published barriers of cleanly laid contacts on III–V crystals, nearly all pure metals and two on an antimony-covered face, it was 0.30 eV off (root mean square), and 0.19 eV too low on average. The difference between two contacts on one crystal was 0.22 eV off, which is worse than the 0.17 eV of predicting none, though the difference between two semiconductors under one metal did beat that. These compounds, the ordered alloys and interface energies are unchecked. So these values are this method's, and aren't known to be a real contact's.", "properties": {}}, "notes": ["every interface is clean and at 0 K; the search lets the outer 3 to 4 Å of each crystal mix, which for a reactive metal can take up most or all of the contact, as that may be only 11 Å thick", "the search is short and can miss the lowest arrangement, and the barriers have no image lowering or band bending", "the k-mesh is shifted to leave out the zone's centre, so states at a band's very edge aren't sampled; a negative barrier means that the Fermi level lies in the band, and its size is rough", "VASP supplied the band edges' small steps from the k-mesh to the true extrema, and the spin–orbit shift", "the comparison with measurements above has no II–VI crystal; in a separate one, electron barriers on ZnS, ZnTe and CdTe were nearly 0.4 eV too low"], "caution": "Some of these results are doubtful; see the notes after them.", "electron_barrier_eV": 0.18, "hole_barrier_eV": 1.06, "hse06_band_gap_eV": 1.24, "interface_energy_J_per_m2": 1.02, "interface_energy_with_no_reservoir_J_per_m2": 1.93, "values_are": "means over the cells", "cells_without_a_result": 0, "barrier_standard_error_eV": 0.15, "barrier_standard_error_is": "from the difference between a cell's two interfaces", "chemical_potentials_against_the_elements_eV": {"Cd": -0.57, "Te": -0.57, "Ti": -1.57, "Ir": -0.52}, "cells": [{"contact_face": "(100)", "contact_strains_percent": [4.3, -1.6], "area_angstrom2": 91.3, "formula": "Cd33Ir60Te38Ti24", "electron_barrier_eV": 0.16, "hole_barrier_eV": 1.08, "interface_energy_J_per_m2": 0.92, "rough_electron_barriers_at_the_semiconductors_upper_and_lower_faces_from_the_field_in_its_middle_eV": [0.46, -0.13], "k_mesh": [4, 2, 1], "largest_force_eV_per_angstrom": 0.059, "relaxation_settled": true, "thickest_mixed_layer_angstrom": 0.0, "contact_atoms": 84, "contact_atoms_over_3.6_angstrom_from_the_semiconductors": 60, "structure_from_the_learned_potential": {"lattice_angstrom": [[4.639, 6.561, 0.0], [-9.278, 6.561, 0.0], [1.071, -3.243, 41.284]], "species": ["Ir", "Ir", "Ir", "Ir", "Ir", "Ir", "Ir", "Ir", "Ir", "Ir", "Ir", "Ir", "Ti", "Ti", "Ti", "Ti", "Ti", "Ti", "Ir", "Ir", "Ir", "Ir", "Ir", "Ir", "Te", "Te", "Te", "Te", "Cd", "Cd", "Te", "Te", "Te", "Cd", "Cd", "Cd", "Te", "Te", "Te", "Cd", "Cd", "Cd", "Te", "Te", "Te", "Cd", "Cd", "Cd", "Te", "Te", "Te", "Cd", "Cd", "Cd", "Te", "Te", "Te", "Cd", "Cd", "Cd", "Te", "Te", "Te", "Cd", "Cd", "Cd", "Te", "Te", "Te", "Cd", "Cd", "Cd", "Te", "Te", "Te", "Cd", "Cd", "Cd", "Cd", "Te", "Te", "Cd", "Cd", "Te", "Cd", "Cd", "Te", "Cd", "Cd", "Te", "Te", "Te", "Te", "Te", "Te", "Ir", "Ir", "Ir", "Ir", "Ir", "Ir", "Ti", "Ti", "Ti", "Ti", "Ti", "Ti", "Ir", "Ir", "Ir", "Ir", "Ir", "Ir", "Ir", "Ir", "Ir", "Ir", "Ir", "Ir", "Ti", "Ti", "Ti", "Ti", "Ti", "Ti", "Ir", "Ir", "Ir", "Ir", "Ir", "Ir", "Ir", "Ir", "Ir", "Ir", "Ir", "Ir", "Ir", "Ir", "Ir", "Ir", "Ir", "Ir", "Ti", "Ti", "Ti", "Ti", "Ti", "Ti", "Ir", "Ir", "Ir", "Ir", "Ir", "Ir"], "cartesian_positions_angstrom": [[-0.446, 8.952, -16.0], [-2.768, 5.668, -15.998], [-2.391, 2.934, -15.995], [2.64, 6.758, -15.985], [-3.529, 11.134, -15.976], [-3.148, 8.404, -15.982], [0.327, 3.483, -15.974], [-5.853, 7.85, -15.963], [-0.072, 6.219, -15.958], [-6.244, 10.573, -15.945], [-8.565, 7.31, -15.939], [-5.459, 5.118, -15.944], [1.07, 7.839, -14.23], [-1.238, 4.581, -14.225], [-1.96, 10.059, -14.216], [-4.302, 6.739, -14.202], [-5.096, 12.212, -14.187], [-7.404, 8.951, -14.156], [-0.895, 1.872, -14.067], [1.492, 5.118, -14.072], [-7.014, 6.211, -14.047], [-1.654, 7.352, -14.047], [-4.646, 9.467, -14.04], [-3.871, 3.984, -14.019], [-8.661, 7.302, -12.219], [-0.138, 6.184, -12.19], [-6.211, 10.58, -12.185], [-5.4, 5.121, -12.12], [-3.126, 8.506, -11.967], [-2.392, 2.895, -11.95], [-2.309, 1.799, -9.336], [-6.793, 8.404, -9.252], [-2.428, 8.122, -9.278], [-4.787, 6.53, -9.07], [0.021, 6.714, -9.222], [0.137, 0.412, -9.022], [-4.667, 4.802, -6.916], [-4.633, 11.563, -7.016], [0.049, 4.958, -7.02], [-2.41, 9.826, -6.951], [-6.897, 9.859, -6.887], [-2.259, 3.319, -6.91], [-2.32, 8.201, -4.639], [-6.959, 8.201, -4.639], [-2.32, 1.64, -4.639], [-4.639, 6.561, -4.639], [-9.278, 6.561, -4.639], [0.0, 6.561, -4.639], [-4.639, 4.92, -2.32], [-4.639, 11.481, -2.32], [0.0, 4.92, -2.32], [-2.32, 9.841, -2.32], [-6.959, 9.841, -2.32], [-2.32, 3.28, -2.32], [-2.32, 8.201, 0.0], [-6.959, 8.201, 0.0], [-2.32, 1.64, 0.0], [-4.639, 6.561, 0.0], [-9.278, 6.561, 0.0], [0.0, 6.561, 0.0], [-4.639, 4.92, 2.32], [-4.639, 11.481, 2.32], [0.0, 4.92, 2.32], [-2.32, 9.841, 2.32], [-6.959, 9.841, 2.32], [-2.32, 3.28, 2.32], [-2.32, 8.201, 4.639], [-6.959, 8.201, 4.639], [-2.32, 1.64, 4.639], [-4.639, 6.561, 4.639], [-9.278, 6.561, 4.639], [0.0, 6.561, 4.639], [-4.593, 4.908, 6.931], [-4.723, 11.456, 6.96], [0.048, 4.987, 6.968], [-2.331, 9.906, 6.923], [-7.005, 9.697, 7.042], [-2.242, 3.285, 6.948], [0.087, 7.006, 9.074], [-6.863, 7.894, 9.372], [-2.168, 1.83, 9.422], [-4.752, 12.933, 9.441], [-4.378, 6.39, 9.423], [-2.353, 8.494, 9.408], [2.773, 3.897, 10.609], [-2.929, 4.41, 10.7], [0.194, 4.909, 10.922], [-3.703, 10.503, 10.948], [0.645, 5.779, 13.471], [0.229, 8.644, 13.754], [3.523, 6.315, 13.762], [-5.164, 7.359, 13.8], [-2.258, 5.132, 13.806], [1.081, 2.79, 13.806], [-2.847, 10.644, 13.811], [1.763, 7.309, 15.637], [-0.503, 4.099, 15.641], [-1.317, 9.53, 15.706], [-4.395, 11.706, 15.708], [-3.652, 6.258, 15.727], [-6.7, 8.415, 15.741], [-4.019, 8.975, 15.808], [-6.323, 5.718, 15.814], [2.225, 4.57, 15.814], [-0.97, 6.836, 15.822], [-0.15, 1.334, 15.838], [-3.234, 3.504, 15.84], [3.319, 6.247, 17.574], [-2.065, 5.156, 17.575], [0.239, 8.421, 17.577], [1.008, 2.984, 17.579], [0.628, 5.702, 17.588], [-2.851, 10.626, 17.604], [-1.692, 2.421, 17.605], [-4.784, 4.605, 17.623], [-5.172, 7.334, 17.631], [-7.879, 6.794, 17.624], [-2.474, 7.893, 17.627], [-5.55, 10.07, 17.628], [-3.244, 3.515, 19.573], [-0.148, 1.329, 19.572], [-6.337, 5.699, 19.576], [-0.916, 6.792, 19.568], [2.162, 4.612, 19.568], [-4.015, 8.985, 19.587], [-3.612, 6.238, 19.548], [-0.534, 4.063, 19.534], [-6.73, 8.442, 19.545], [-1.3, 9.523, 19.541], [1.784, 7.34, 19.531], [-4.408, 11.719, 19.544], [-4.787, 4.61, 21.461], [-1.694, 2.423, 21.451], [-7.877, 6.795, 21.461], [-2.466, 7.89, 21.462], [0.626, 5.704, 21.455], [-5.56, 10.076, 21.461], [-2.079, 5.153, 21.457], [1.012, 2.967, 21.46], [-5.177, 7.344, 21.459], [0.235, 8.439, 21.458], [3.33, 6.249, 21.455], [-2.85, 10.619, 21.46], [-3.242, 3.527, 23.334], [-0.154, 1.321, 23.331], [-6.335, 5.701, 23.349], [-0.931, 6.792, 23.334], [2.173, 4.614, 23.33], [-4.014, 8.983, 23.345], [-3.632, 6.251, 23.38], [-0.531, 4.057, 23.369], [-6.722, 8.433, 23.394], [-1.306, 9.531, 23.4], [1.776, 7.351, 23.367], [-4.393, 11.71, 23.38]]}, "structure_relaxed_in_r2scan": {"lattice_angstrom": [[4.639, 6.561, 0.0], [-9.278, 6.561, 0.0], [1.064, -3.23, 41.238]], "species": ["Ir", "Ir", "Ir", "Ir", "Ir", "Ir", "Ir", "Ir", "Ir", "Ir", "Ir", "Ir", "Ti", "Ti", "Ti", "Ti", "Ti", "Ti", "Ir", "Ir", "Ir", "Ir", "Ir", "Ir", "Te", "Te", "Te", "Te", "Cd", "Cd", "Te", "Te", "Te", "Cd", "Cd", "Cd", "Te", "Te", "Te", "Cd", "Cd", "Cd", "Te", "Te", "Te", "Cd", "Cd", "Cd", "Te", "Te", "Te", "Cd", "Cd", "Cd", "Te", "Te", "Te", "Cd", "Cd", "Cd", "Te", "Te", "Te", "Cd", "Cd", "Cd", "Te", "Te", "Te", "Cd", "Cd", "Cd", "Te", "Te", "Te", "Cd", "Cd", "Cd", "Cd", "Te", "Te", "Cd", "Cd", "Te", "Cd", "Cd", "Te", "Cd", "Cd", "Te", "Te", "Te", "Te", "Te", "Te", "Ir", "Ir", "Ir", "Ir", "Ir", "Ir", "Ti", "Ti", "Ti", "Ti", "Ti", "Ti", "Ir", "Ir", "Ir", "Ir", "Ir", "Ir", "Ir", "Ir", "Ir", "Ir", "Ir", "Ir", "Ti", "Ti", "Ti", "Ti", "Ti", "Ti", "Ir", "Ir", "Ir", "Ir", "Ir", "Ir", "Ir", "Ir", "Ir", "Ir", "Ir", "Ir", "Ir", "Ir", "Ir", "Ir", "Ir", "Ir", "Ti", "Ti", "Ti", "Ti", "Ti", "Ti", "Ir", "Ir", "Ir", "Ir", "Ir", "Ir"], "cartesian_positions_angstrom": [[-0.442, 8.929, -15.965], [-2.766, 5.647, -15.962], [-2.381, 2.912, -15.989], [2.641, 6.738, -15.95], [-3.525, 11.113, -15.939], [-3.145, 8.381, -15.982], [0.33, 3.462, -15.934], [-5.849, 7.83, -15.925], [-0.062, 6.196, -15.946], [-6.242, 10.558, -15.944], [-8.557, 7.288, -15.943], [-5.458, 5.1, -15.934], [1.074, 7.827, -14.233], [-1.24, 4.556, -14.233], [-1.959, 10.036, -14.227], [-4.296, 6.724, -14.208], [-5.088, 12.198, -14.21], [-7.398, 8.931, -14.178], [-0.88, 1.84, -14.088], [1.502, 5.1, -14.054], [-7.009, 6.192, -14.036], [-1.642, 7.322, -14.064], [-4.651, 9.451, -14.064], [-3.879, 3.972, -14.04], [-8.666, 7.288, -12.23], [-0.146, 6.153, -12.199], [-6.176, 10.557, -12.201], [-5.389, 5.088, -12.128], [-3.134, 8.492, -11.983], [-2.352, 2.867, -11.979], [-2.353, 1.823, -9.333], [-6.852, 8.399, -9.241], [-2.467, 8.134, -9.274], [-4.822, 6.554, -9.059], [-0.016, 6.721, -9.271], [0.078, 0.415, -9.061], [-4.685, 4.803, -6.907], [-4.657, 11.573, -7.022], [0.032, 4.98, -7.028], [-2.435, 9.831, -6.957], [-6.922, 9.864, -6.9], [-2.266, 3.327, -6.916], [-2.32, 8.201, -4.639], [-6.959, 8.201, -4.639], [-2.32, 1.64, -4.639], [-4.639, 6.561, -4.639], [-9.278, 6.561, -4.639], [0.0, 6.561, -4.639], [-4.639, 4.92, -2.32], [-4.639, 11.481, -2.32], [0.0, 4.92, -2.32], [-2.32, 9.841, -2.32], [-6.959, 9.841, -2.32], [-2.32, 3.28, -2.32], [-2.32, 8.201, 0.0], [-6.959, 8.201, 0.0], [-2.32, 1.64, 0.0], [-4.639, 6.561, 0.0], [-9.278, 6.561, 0.0], [0.0, 6.561, 0.0], [-4.639, 4.92, 2.32], [-4.639, 11.481, 2.32], [0.0, 4.92, 2.32], [-2.32, 9.841, 2.32], [-6.959, 9.841, 2.32], [-2.32, 3.28, 2.32], [-2.32, 8.201, 4.639], [-6.959, 8.201, 4.639], [-2.32, 1.64, 4.639], [-4.639, 6.561, 4.639], [-9.278, 6.561, 4.639], [0.0, 6.561, 4.639], [-4.6, 4.915, 6.905], [-4.72, 11.443, 6.928], [0.048, 4.988, 6.956], [-2.325, 9.895, 6.937], [-7.012, 9.695, 7.061], [-2.251, 3.294, 6.962], [0.097, 6.99, 9.095], [-6.833, 7.928, 9.397], [-2.154, 1.836, 9.416], [-4.7, 12.991, 9.351], [-4.361, 6.366, 9.424], [-2.331, 8.497, 9.403], [2.795, 3.998, 10.608], [-2.993, 4.407, 10.781], [0.186, 4.898, 10.932], [-3.723, 10.463, 10.975], [0.622, 5.736, 13.531], [0.235, 8.627, 13.792], [3.504, 6.312, 13.806], [-5.176, 7.352, 13.851], [-2.275, 5.104, 13.848], [1.052, 2.758, 13.839], [-2.855, 10.635, 13.85], [1.768, 7.317, 15.678], [-0.517, 4.075, 15.677], [-1.316, 9.52, 15.728], [-4.405, 11.704, 15.731], [-3.654, 6.253, 15.75], [-6.707, 8.415, 15.762], [-4.024, 8.972, 15.842], [-6.333, 5.709, 15.853], [2.204, 4.57, 15.843], [-0.963, 6.818, 15.847], [-0.144, 1.317, 15.882], [-3.252, 3.506, 15.881], [3.316, 6.234, 17.603], [-2.069, 5.154, 17.602], [0.228, 8.414, 17.599], [1.007, 2.98, 17.608], [0.622, 5.697, 17.578], [-2.857, 10.616, 17.619], [-1.698, 2.414, 17.581], [-4.795, 4.604, 17.614], [-5.176, 7.332, 17.646], [-7.881, 6.784, 17.618], [-2.478, 7.886, 17.607], [-5.557, 10.066, 17.61], [-3.244, 3.507, 19.566], [-0.154, 1.324, 19.567], [-6.338, 5.693, 19.579], [-0.92, 6.788, 19.566], [2.164, 4.606, 19.568], [-4.015, 8.979, 19.58], [-3.623, 6.237, 19.546], [-0.537, 4.058, 19.536], [-6.729, 8.432, 19.546], [-1.31, 9.522, 19.542], [1.778, 7.337, 19.532], [-4.406, 11.711, 19.544], [-4.788, 4.599, 21.452], [-1.699, 2.417, 21.436], [-7.884, 6.793, 21.451], [-2.465, 7.883, 21.453], [0.621, 5.697, 21.438], [-5.568, 10.069, 21.452], [-2.088, 5.15, 21.448], [1.01, 2.96, 21.451], [-5.179, 7.338, 21.452], [0.232, 8.433, 21.448], [3.331, 6.242, 21.448], [-2.855, 10.615, 21.453], [-3.24, 3.517, 23.319], [-0.158, 1.316, 23.318], [-6.335, 5.695, 23.329], [-0.93, 6.784, 23.318], [2.17, 4.61, 23.313], [-4.015, 8.976, 23.327], [-3.633, 6.246, 23.35], [-0.537, 4.056, 23.338], [-6.725, 8.429, 23.363], [-1.309, 9.524, 23.366], [1.776, 7.34, 23.337], [-4.399, 11.706, 23.348]]}}, {"contact_face": "(110)", "contact_strains_percent": [-1.6, -1.6], "area_angstrom2": 60.9, "formula": "Cd20Ir39Te28Ti15", "electron_barrier_eV": 0.2, "hole_barrier_eV": 1.04, "interface_energy_J_per_m2": 1.13, "rough_electron_barriers_at_the_semiconductors_upper_and_lower_faces_from_the_field_in_its_middle_eV": [0.13, 0.27], "k_mesh": [4, 4, 1], "largest_force_eV_per_angstrom": 0.036, "relaxation_settled": true, "thickest_mixed_layer_angstrom": 0.0, "contact_atoms": 54, "contact_atoms_over_3.6_angstrom_from_the_semiconductors": 34, "structure_from_the_learned_potential": {"lattice_angstrom": [[0.0, 6.561, 0.0], [-9.278, 0.0, 0.0], [2.388, -2.148, 41.576]], "species": ["Ti", "Ti", "Ti", "Ir", "Ir", "Ir", "Ir", "Ir", "Ir", "Ir", "Ir", "Ir", "Ti", "Ti", "Ti", "Ir", "Ir", "Ir", "Te", "Te", "Te", "Te", "Te", "Te", "Cd", "Cd", "Te", "Te", "Cd", "Cd", "Te", "Te", "Cd", "Cd", "Te", "Te", "Cd", "Cd", "Te", "Te", "Cd", "Cd", "Te", "Te", "Cd", "Cd", "Te", "Te", "Cd", "Cd", "Te", "Te", "Cd", "Cd", "Te", "Te", "Cd", "Cd", "Cd", "Cd", "Te", "Te", "Te", "Te", "Te", "Te", "Ir", "Ir", "Ir", "Ti", "Ti", "Ti", "Ir", "Ir", "Ir", "Ir", "Ir", "Ir", "Ir", "Ir", "Ir", "Ti", "Ti", "Ti", "Ir", "Ir", "Ir", "Ir", "Ir", "Ir", "Ti", "Ti", "Ti", "Ir", "Ir", "Ir", "Ir", "Ir", "Ir", "Ir", "Ir", "Ir"], "cartesian_positions_angstrom": [[-5.366, 4.081, -16.676], [-2.286, 6.259, -16.669], [-8.47, 1.89, -16.665], [-3.823, 1.893, -16.663], [-6.936, 6.282, -16.63], [-0.716, 4.054, -16.624], [-4.597, 6.233, -15.332], [-3.04, 4.084, -15.286], [-9.283, 6.244, -15.276], [-6.143, 1.938, -15.285], [-1.506, 1.842, -15.275], [-7.651, 4.097, -15.26], [-3.85, 1.85, -14.103], [-0.682, 4.046, -14.034], [-6.932, 6.31, -14.035], [-8.457, 1.882, -13.927], [-2.321, 6.226, -13.87], [-5.323, 4.13, -13.864], [-2.901, 3.722, -12.356], [-7.384, 3.618, -12.344], [-0.24, 0.121, -12.317], [-4.728, -0.017, -12.252], [-6.966, 1.757, -9.385], [-2.317, 1.799, -9.366], [-4.622, 0.271, -9.02], [-0.021, 0.357, -8.817], [-4.65, 4.924, -6.974], [-0.0, 4.878, -6.932], [-2.349, 3.257, -6.968], [-6.938, 3.242, -6.988], [-2.32, 1.64, -4.639], [-6.959, 1.64, -4.639], [0.0, 0.0, -4.639], [-4.639, 0.0, -4.639], [0.0, 4.92, -2.32], [-4.639, 4.92, -2.32], [-6.959, 3.28, -2.32], [-2.32, 3.28, -2.32], [-6.959, 1.64, 0.0], [-2.32, 1.64, 0.0], [-4.639, 0.0, 0.0], [0.0, 0.0, 0.0], [-4.639, 4.92, 2.32], [0.0, 4.92, 2.32], [-2.32, 3.28, 2.32], [-6.959, 3.28, 2.32], [-2.32, 1.64, 4.639], [-6.959, 1.64, 4.639], [0.0, 0.0, 4.639], [-4.639, 0.0, 4.639], [0.005, 4.943, 6.982], [-4.633, 4.944, 6.985], [-6.95, 3.305, 6.915], [-2.314, 3.306, 6.915], [-2.308, 1.631, 9.23], [-6.942, 1.627, 9.226], [-9.264, 6.547, 9.352], [-4.619, 6.543, 9.36], [-2.298, 3.726, 11.05], [-6.948, 3.736, 11.028], [-9.265, 5.081, 11.757], [-4.624, 5.066, 11.762], [-1.881, 3.61, 15.061], [-6.722, 3.794, 15.076], [-4.049, 0.175, 15.114], [-8.539, 6.611, 15.163], [-9.133, 4.145, 16.655], [-6.11, 6.268, 16.674], [-2.982, 1.933, 16.722], [-1.514, 6.311, 16.803], [-4.481, 4.082, 16.799], [-7.611, 1.949, 16.899], [-3.801, 6.283, 18.067], [-0.667, 1.969, 18.071], [-5.3, 1.886, 18.078], [-8.411, 6.288, 18.076], [-2.168, 4.129, 18.073], [-6.841, 4.139, 18.098], [-1.45, 6.32, 19.41], [-4.513, 4.096, 19.413], [-7.622, 1.926, 19.449], [-2.982, 1.929, 19.446], [-9.164, 4.117, 19.447], [-6.089, 6.3, 19.455], [-5.302, 1.926, 20.817], [-2.206, 4.117, 20.801], [-8.401, 6.297, 20.801], [-3.761, 6.298, 20.803], [-0.662, 1.927, 20.813], [-6.845, 4.114, 20.807], [-4.533, 4.114, 22.177], [-1.442, 6.304, 22.169], [-7.622, 1.926, 22.187], [-6.077, 6.3, 22.18], [-2.98, 1.927, 22.184], [-9.167, 4.114, 22.18], [-3.756, 6.301, 23.545], [-0.656, 1.93, 23.559], [-6.854, 4.108, 23.56], [-2.216, 4.115, 23.548], [-8.397, 6.3, 23.552], [-5.298, 1.93, 23.563]]}, "structure_relaxed_in_r2scan": {"lattice_angstrom": [[0.0, 6.561, 0.0], [-9.278, 0.0, 0.0], [2.443, -2.168, 41.739]], "species": ["Ti", "Ti", "Ti", "Ir", "Ir", "Ir", "Ir", "Ir", "Ir", "Ir", "Ir", "Ir", "Ti", "Ti", "Ti", "Ir", "Ir", "Ir", "Te", "Te", "Te", "Te", "Te", "Te", "Cd", "Cd", "Te", "Te", "Cd", "Cd", "Te", "Te", "Cd", "Cd", "Te", "Te", "Cd", "Cd", "Te", "Te", "Cd", "Cd", "Te", "Te", "Cd", "Cd", "Te", "Te", "Cd", "Cd", "Te", "Te", "Cd", "Cd", "Te", "Te", "Cd", "Cd", "Cd", "Cd", "Te", "Te", "Te", "Te", "Te", "Te", "Ir", "Ir", "Ir", "Ti", "Ti", "Ti", "Ir", "Ir", "Ir", "Ir", "Ir", "Ir", "Ir", "Ir", "Ir", "Ti", "Ti", "Ti", "Ir", "Ir", "Ir", "Ir", "Ir", "Ir", "Ti", "Ti", "Ti", "Ir", "Ir", "Ir", "Ir", "Ir", "Ir", "Ir", "Ir", "Ir"], "cartesian_positions_angstrom": [[-5.411, 4.13, -16.798], [-2.319, 6.295, -16.794], [-8.503, 1.935, -16.772], [-3.865, 1.934, -16.772], [-6.977, 6.329, -16.727], [-0.754, 4.098, -16.725], [-4.642, 6.294, -15.4], [-3.079, 4.12, -15.376], [-9.32, 6.291, -15.355], [-6.175, 1.981, -15.361], [-1.555, 1.889, -15.363], [-7.695, 4.145, -15.346], [-3.878, 1.912, -14.192], [-0.75, 4.078, -14.158], [-6.96, 6.366, -14.154], [-8.504, 1.932, -13.991], [-2.392, 6.264, -13.917], [-5.347, 4.179, -13.916], [-2.988, 3.802, -12.447], [-7.48, 3.725, -12.477], [-0.27, 0.172, -12.448], [-4.75, 0.06, -12.362], [-6.903, 1.748, -9.39], [-2.233, 1.756, -9.381], [-4.563, 0.312, -8.954], [0.068, 0.357, -8.759], [-4.612, 4.903, -6.959], [0.031, 4.85, -6.908], [-2.319, 3.23, -7.002], [-6.906, 3.224, -7.008], [-2.32, 1.64, -4.639], [-6.959, 1.64, -4.639], [0.0, 0.0, -4.639], [-4.639, 0.0, -4.639], [0.0, 4.92, -2.32], [-4.639, 4.92, -2.32], [-6.959, 3.28, -2.32], [-2.32, 3.28, -2.32], [-6.959, 1.64, 0.0], [-2.32, 1.64, 0.0], [-4.639, 0.0, 0.0], [0.0, 0.0, 0.0], [-4.639, 4.92, 2.32], [0.0, 4.92, 2.32], [-2.32, 3.28, 2.32], [-6.959, 3.28, 2.32], [-2.32, 1.64, 4.639], [-6.959, 1.64, 4.639], [0.0, 0.0, 4.639], [-4.639, 0.0, 4.639], [-0.009, 4.926, 6.965], [-4.651, 4.93, 6.969], [-6.967, 3.289, 6.926], [-2.331, 3.294, 6.922], [-2.344, 1.593, 9.21], [-6.981, 1.598, 9.222], [-9.298, 6.514, 9.343], [-4.662, 6.51, 9.355], [-2.362, 3.706, 11.008], [-7.004, 3.712, 11.026], [-9.327, 5.04, 11.734], [-4.679, 5.032, 11.745], [-1.924, 3.694, 15.186], [-6.717, 3.819, 15.154], [-4.001, 0.194, 15.206], [-8.497, 6.635, 15.218], [-9.093, 4.181, 16.663], [-6.116, 6.278, 16.667], [-2.971, 1.957, 16.756], [-1.464, 6.361, 16.902], [-4.491, 4.099, 16.898], [-7.595, 1.967, 16.952], [-3.781, 6.31, 18.108], [-0.643, 1.998, 18.115], [-5.292, 1.911, 18.118], [-8.397, 6.33, 18.118], [-2.153, 4.158, 18.11], [-6.825, 4.148, 18.132], [-1.438, 6.352, 19.476], [-4.498, 4.116, 19.476], [-7.608, 1.953, 19.519], [-2.968, 1.954, 19.527], [-9.15, 4.154, 19.535], [-6.067, 6.316, 19.541], [-5.286, 1.95, 20.875], [-2.189, 4.14, 20.856], [-8.384, 6.321, 20.866], [-3.749, 6.326, 20.859], [-0.65, 1.958, 20.868], [-6.833, 4.143, 20.869], [-4.515, 4.14, 22.241], [-1.424, 6.328, 22.24], [-7.606, 1.952, 22.246], [-6.065, 6.326, 22.242], [-2.965, 1.953, 22.246], [-9.154, 4.14, 22.243], [-3.746, 6.329, 23.614], [-0.645, 1.959, 23.62], [-6.841, 4.14, 23.631], [-2.199, 4.137, 23.617], [-8.379, 6.322, 23.62], [-5.28, 1.954, 23.629]]}}], "notes_on_the_results": {"notes": ["in cells 1 and 2 the two interfaces together are rich in the semiconductor's anions, as the search could choose among a face's endings and add atoms; a real contact with fewer to draw on could have another barrier", "at electron barriers under 0.12 eV the Fermi level is inside r²SCAN's own conduction band, whose electrons may hold the barrier up", "the search could add or remove atoms at the chemical potentials given, as if from a reservoir, and the interface energy includes what that gained; had the two crystals been their only source, with pure elements left over, the same cells would give 1.93 J/m², or less if those elements reacted in turn", "the calculated gap is 0.2 to 0.4 eV narrower than the measured one"]}, "run_times": ["structure search with the learned potential PET-MAD, 3 runs (102 to 166 atoms): 664 to 1,552 s each on 16 vCPUs (AMD EPYC).", "r²SCAN relaxation in our DFT code, 2 runs (102 to 155 atoms): 261 to 492 s each on 16 vCPUs (AMD EPYC).", "r²SCAN single point in our DFT code (155 atoms): 374 s on 60 vCPUs (Intel Xeon).", "r²SCAN single point in our DFT code (102 atoms): 207 s on 16 vCPUs (AMD EPYC)."]}